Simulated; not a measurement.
{"formula": "AgBi2RuO8", "space_group": "Cmmm", "property": "magnetic ground state among collinear orders", "method": {"name": "r²SCAN", "program": "dft", "known_error": "On oxides and halides that come out as metals without a U in our tests, it told rightly whether a magnet has a net moment or is an antiferromagnet in 25 of 44, and gave moments to 32 of 38 that have no magnetic order. Its competing phases and elements may have used any of our builds. Put on one zero, their energies agreed within 0.13 meV per atom in nine of ten, but about one magnetic run in fifty ended in another state."}, "notes": ["The moments are spins alone, and a site's is that within a sphere whose radius is about 0.4 of its atom's shortest bond. That holds only a third to three quarters of a 4d or 5d ion's spin.", "A label such as O2 counts that element's sites, in the structure's order.", "The values with spin–orbit coupling rest on a further run, with no atom moved and the spins started along c. All the others leave it out.", "Without a U, r²SCAN can turn an insulating oxide or halide with moments into a metal.", "The magnetic orders were compared without spin–orbit coupling, which is strong on Ru, and can change which is lowest.", "r²SCAN can give a metal moments that are too large, or that the real one lacks, and can choose the wrong order."], "caution": "Some of these results are doubtful; see the notes after them.", "values": {"magnetic_order": "antiferromagnetic", "kind_of_order_is_decided_in_this_method": true, "net_moment_μB_per_formula_unit": 0.0, "site_moments_μB": {"Ag": [0.09, -0.09], "Ru": [1.26, -1.26], "O2": [0.05, -0.05], "O3": [0.08, -0.08]}, "with_spin_orbit": {"sizes_of_spin_moments_μB": {"Ru": 1.26}}, "without_it_on_the_same_k_points": {"sizes_of_spin_moments_μB": {"Ru": 1.28}}, "list_of_orders": [{"order": "the ground state's order (spins opposed in all of the Ru–Ru pairs at 4.77 Å and none at 6.89 Å)", "energy_meV_per_magnetic_atom": -30}, {"order": "spins opposed in half of the Ru–Ru pairs at 4.77 Å and none at 6.89 Å", "energy_meV_per_magnetic_atom": -1.0}, {"order": "parallel spins", "energy_meV_per_magnetic_atom": 0}, {"order": "spins opposed in all of the Ru–Ru pairs at 4.77 Å and all at 6.89 Å", "energy_meV_per_magnetic_atom": 2.7}]}, "structure": {"cell": {"a": 6.719, "b": 6.762, "c": 6.888}, "sites": [["Ag", "2a", 0, 0, 0], ["Bi", "4l", 0, 0.5, 0.2529], ["Ru", "2d", 0, 0, 0.5], ["O", "4g", 0.3041, 0, 0], ["O", "4h", 0.2912, 0, 0.5], ["O", "8n", 0, 0.1844, 0.2838]], "relaxed_in": "r²SCAN", "starting_structure": "a calculated one from the Alexandria database"}, "ground_state": {"method": "r²SCAN", "program": "dft", "energy_above_hull_meV_per_atom": 80}, "notes_on_the_results": {"notes": ["By their coarse meshes of k-points, the list's energies can be several meV off.", "The crystal's relaxation began in space group P2/m with 12 atoms in the primitive cell, and ended within 0.03 Å of the higher symmetry of space group Cmmm.", "Spins are opposed in all of the Ru–Ru pairs at 4.77 Å and in none at 6.72 Å. The spins form alternating (010) layers, 3.4 Å apart.", "This is the lowest state found from ten collinear starts. The list's distances and energies, per Ru, are from rougher runs with fewer k-points, on the structure relaxed from parallel spins. With the two compared states relaxed and with the full k-points, this state lies 34 meV per Ru below parallel spins. The list leaves out further states, from +5.2 up."]}}